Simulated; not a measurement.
{"formula": "Mg2ZnSeS2", "space_group": "Cmc2_1", "property": "Seebeck coefficient against doping and temperature", "of": {"carriers": "electrons"}, "method": {"name": "Boltzmann equation at a constant relaxation time, on HSE06's bands with spin–orbit coupling, as our own script fitted them to its levels and r²SCAN's", "program": "The DFT code and BoltzTraP2 26.3.1"}, "notes": ["BoltzTraP2 interpolated the bands from 100 k-points that symmetry leaves distinct, and misses further points near the edges by about 1 meV.", "Each mass is that of one parabolic band with as many electrons and the same conductivity or Seebeck coefficient.", "The values without an axis are for grains of all orientations side by side.", "While one sign of carrier conducts, the coefficient depends on how the relaxation time changes with energy, and not on its length. The second set of values has scattering in proportion to the density of states, which in doped crystals missed measurements by more, nearly always falling short, and sometimes had the wrong sign.", "The highest power factor is sought among the dopings of 10¹⁷ to 10²¹ per cm³ that give the coefficient the carriers' own sign, and leave the Fermi level within 0.5 eV of the gap.", "Doping only moves the Fermi level in the static crystal's bands, which is crude at 10²¹ per cm³. Phonon drag and polarons are left out, and whether the crystal can be so doped or so heated isn't calculated.", "The remaining notes are on the crystal's structure and ground state.", "The gap in r²SCAN is typically 20 to 30% too narrow, by our tests."], "caution": "Some of these results are doubtful; see the notes after them.", "structure": {"cell": {"a": 11.991, "b": 6.971, "c": 6.532}, "sites": [["Mg", "8b", 0.1706, 0.1625, 0], ["Zn", "4a", 0, 0.3251, 0.4845], ["Se", "4a", 0, 0.3421, 0.8607], ["S", "8b", 0.163, 0.1692, 0.3759]], "relaxed_in": "r²SCAN", "starting_structure": "a calculated one from the Alexandria database"}, "values": {"net_doping_per_cm3": [1e+18, 1e+19, 1e+20, 1e+21], "seebeck_coefficient_microvolt_per_K": {"300 K": [-304, -128, -33, null], "600 K": [-394, -204, -66, null], "900 K": [-448, -255, -95, null]}, "seebeck_coefficient_with_scattering_by_density_of_states_microvolt_per_K": {"300 K": [-255, -92, -16, null], "600 K": [-343, -158, -35, null], "900 K": [-395, -204, -54, null]}, "seebeck_coefficient_by_axis_microvolt_per_K": {"a": {"300 K": [-304, -128, -33, null], "600 K": [-394, -204, -65, null], "900 K": [-448, -254, -95, null]}, "b": {"300 K": [-304, -128, -33, null], "600 K": [-394, -204, -66, null], "900 K": [-448, -254, -95, null]}, "c": {"300 K": [-304, -128, -33, null], "600 K": [-394, -205, -66, null], "900 K": [-448, -255, -96, null]}}, "conductivity_over_relaxation_time_1e18_per_ohm_m_s": {"300 K": [0.12, 1.2, 10, null], "600 K": [0.12, 1.1, 10, null], "900 K": [0.11, 1.1, 9.9, null]}, "conductivity_over_relaxation_time_by_axis_1e18_per_ohm_m_s": {"a": {"300 K": [0.12, 1.2, 10, null], "600 K": [0.11, 1.1, 9.9, null], "900 K": [0.11, 1.1, 9.7, null]}, "b": {"300 K": [0.12, 1.2, 10, null], "600 K": [0.11, 1.1, 9.9, null], "900 K": [0.11, 1.1, 9.6, null]}, "c": {"300 K": [0.13, 1.2, 11, null], "600 K": [0.12, 1.2, 11, null], "900 K": [0.12, 1.1, 10, null]}}, "fermi_level_above_the_conduction_band_bottom_eV": {"300 K": [-0.02, 0.06, 0.31, null], "600 K": [-0.1, 0.03, 0.31, null], "900 K": [-0.21, -0.02, 0.29, null]}, "conductivity_mass_in_electron_masses": {"300 K": [0.23, 0.24, 0.27, null], "600 K": [0.24, 0.25, 0.28, null], "900 K": [0.25, 0.26, 0.28, null]}, "seebeck_mass_in_electron_masses": {"300 K": [0.23, 0.23, 0.24, null], "600 K": [0.23, 0.23, 0.24, null], "900 K": [0.23, 0.24, 0.24, null]}, "highest_power_factor_over_relaxation_time_1e10_W_per_m_K2_s": {"300 K": 1.9, "600 K": 5.4, "900 K": 9.6}, "doping_at_that_power_factor_per_cm3": {"300 K": 1e+19, "600 K": 3e+19, "900 K": 5e+19}, "seebeck_coefficient_at_that_power_factor_microvolt_per_K": {"300 K": -131, "600 K": -136, "900 K": -138}, "gap_of_these_bands_eV": 3.74}, "ground_state": {"method": "r²SCAN", "program": "dft", "energy_above_hull_meV_per_atom": 36, "magnetic_order": "none"}, "notes_on_the_results": {"notes": ["The bands are r²SCAN's, corrected by a fit to HSE06's own levels at 38 k-points. Near the edges the fit misses a point that is left out of it by about 1 meV, on average.", "The bands have a gap of 3.74 eV, against a gap of 3.32 eV in r²SCAN with spin–orbit coupling.", "Within 0.3 eV of their bottom, the conduction bands have minima at Γ (one valley).", "A null Seebeck coefficient at one doping is where the Fermi level would lie over 0.5 eV beyond the gap, which wasn't calculated."], "on_the_method": {"known_error": "In our only tests with gaps over 1 eV in r²SCAN, on three oxides and TiCoSb, whose gaps reach 2.2 eV, it fell short of all 14 measured coefficients, typically by a third."}}, "run_times": {"this_property": ["r²SCAN+SOC single point with band energies, 4 runs (12 atoms, 36 k-points): from 14 s (bands at 8 k-points) to 35 s (bands at 55 k-points) on 16 vCPUs (AMD EPYC), summing to 1.7 min.", "Gaussian-process model of a hybrid's correction to the bands, 3 runs: 1 to 2 s each on 4 vCPUs (Intel Xeon), summing to 5 s.", "HSE06+SOC single point with band energies, 3 runs (12 atoms, 3×3×3 k-mesh, light settings): from 4.8 min (bands at 9 k-points) to 5.4 min (bands at 12 k-points) on 16 vCPUs, summing to 15 min.", "BoltzTraP2, band interpolation and Boltzmann transport (12 atoms, 18 bands, 100 irreducible k-points): 5 s on 4 vCPUs (Intel Xeon).", "BoltzTraP2, band interpolation and search for valleys (12 atoms, 18 bands, 100 irreducible k-points): 2 s on 4 vCPUs (Intel Xeon).", "Together these used 4.5 vCPU-hours."]}}